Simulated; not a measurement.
{"formula": "C5H9ClN6O2", "space_group": "P2_1", "property": "refractive index and optical absorption", "method": {"name": "r²SCAN+rVV10 by independent particles, moved to HSE06's gap, without excitons, local fields, phonons or spin–orbit coupling", "program": "dft", "known_error": "In our tests on three crystals of molecules or rare-gas atoms the refractive index was 6 to 9% too high, partly because their relaxed cells are denser than the measured ones."}, "notes": ["Local fields, which are strong in a molecule or a molecular ion, would lower the index most along its bonds, and can halve the birefringence, though they hardly changed a carbonate's.", "The onsets rest on HSE06's gap, which is too narrow in such crystals, and leave out excitons, which lower a real edge and so take back much of that error, or reverse it. In our two tests, that gap lay 0.3 and 0.4 eV above the measured edge of absorption.", "Coordinates of k are in the reciprocal axes of the conventional cell.", "The remaining notes are on the crystal's structure and ground state.", "In a crystal of molecules, the gap in r²SCAN+rVV10 was typically 35 to 45% narrower than by G₀W₀ in our tests."], "structure": {"cell": {"a": 5.772, "b": 11.141, "c": 7.783, "beta": 113.3}, "sites": [["C", "2a", 0.0448, 0, 0.4393], ["C", "2a", 0.105, 0.1864, 0.7864], ["C", "2a", 0.201, 0.1082, 0.5095], ["C", "2a", 0.2256, 0.1899, 0.6561], ["C", "2a", 0.3086, 0.5111, 0.0974], ["H", "2a", 0.0691, 0.9666, 0.3158], ["H", "2a", 0.0986, 0.93, 0.5464], ["H", "2a", 0.1492, 0.2584, 0.8897], ["H", "2a", 0.1534, 0.5211, 0.5962], ["H", "2a", 0.1276, 0.6718, 0.0042], ["H", "2a", 0.2144, 0.4032, 0.2668], ["H", "2a", 0.4101, 0.5966, 0.907], ["H", "2a", 0.4714, 0.3548, 0.2155], ["H", "2a", 0.4475, 0.9558, 0.0148], ["O", "2a", 0.3976, 0.1178, 0.2968], ["O", "2a", 0.4726, 0.2583, 0.5327], ["N", "2a", 0.0424, 0.5985, 0.2205], ["N", "2a", 0.1453, 0.5993, 0.0928], ["N", "2a", 0.3498, 0.1483, 0.43], ["N", "2a", 0.3436, 0.419, 0.2116], ["N", "2a", 0.3856, 0.2769, 0.6673], ["N", "2a", 0.4302, 0.5214, 0.985], ["Cl", "2a", 0.1888, 0.7932, 0.8293]], "relaxed_in": "r²SCAN+rVV10", "starting_structure": "a measured one from the Crystallography Open Database"}, "values": {"refractive_index_at_long_wavelengths": 1.8, "electronic_permittivity": 3.23, "refractive_index_at_589_nm": 1.87, "refractive_index_at_589_nm_by_polarisation": {"at 56° from c": 1.61, "along b": 1.81, "at 32° from a": 2.14}, "birefringence_at_long_wavelengths": 0.445, "birefringence_at_589_nm": 0.527, "abbe_number": 14, "onset_of_direct_absorption_at_1_per_μm_eV": 3.85, "onset_above_band_gap_eV": 0.07, "onset_of_direct_absorption_at_10_per_μm_eV": 3.86, "direct_absorption_at_589_nm_per_μm": 0, "efficiency_of_an_ideal_solar_cell_0.5_μm_thick_by_direct_absorption_percent": 0.2}, "ground_state": {"method": "r²SCAN+rVV10", "program": "dft", "energy_above_hull_meV_per_atom": 369, "magnetic_order": "none"}, "notes_on_the_results": {"notes": ["Every transition is moved up by 0.88 eV, which makes the least direct gap 3.85 eV, as in HSE06. The band gap in HSE06 is 3.79 eV, and without phonons nothing is absorbed between the two.", "The transition across r²SCAN+rVV10's least direct gap, at a point near k = (0.01, 0, −0.25), is allowed: its Kane energy 2|p|²/m is 1.13 eV, as a mean over polarisations. That is summed over the 2 transitions within about 0.03 eV of the lowest. Another strong transition lies only 0.07 eV higher, and isn't counted.", "The polarisations' onsets lie close together: their spread, from where one reaches 1 per μm to where all do, is 0.02 eV.", "Up to 11 eV, the mean ε₂, smoothed by 0.1 eV, has peaks of 4.8 at 4.3 eV, 2.7 at 5.0 eV and 4.0 at 8.0 eV."]}, "run_times": {"this_property": ["HSE06 single point with band energies (46 atoms, 24 k-points, bands at 5 k-points): 38 s on 16 vCPUs (AMD EPYC).", "r²SCAN+rVV10 single point with independent-particle optics (46 atoms, 40 k-points, 190 bands, k·p interpolation between the k-points): 37 s on 16 vCPUs (AMD EPYC).", "r²SCAN+rVV10 single point with independent-particle optics (46 atoms, 40 k-points, 1 k-point for the optics, 65 empty bands): 28 s on 16 vCPUs (AMD EPYC).", "Together these used 27 vCPU-minutes."]}}